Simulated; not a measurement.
{"formula": "Ca5Co2Sc2O12", "space_group": "C2", "property": "Bader charges", "method": {"name": "r²SCAN+U (U = 2.3 eV on Co), with Bader's analysis of the density", "program": "our DFT code", "known_error": "In our tests on over 100 crystals, our DFT code's and VASP's mean charges of an element differed by 0.01 e in the median, and by about 0.3 e at most, in perchlorates, where our DFT code's match a calculation with all the electrons."}, "notes": ["Sites are numbered by element in the order of the structure's list, and are given only where an element's atoms differ by 0.05 e or more.", "A Bader charge is not an oxidation state: in a salt it's usually smaller, and in an alloy it also counts how the atoms share the space.", "Our own script averages the atoms' charges, and gives any maximum of the density on a bond between two like atoms of a non-metal or metalloid to those atoms.", "The remaining notes are on the crystal's structure and ground state.", "In our tests on oxides, the gap in r²SCAN with a U missed measured ones by 0.5 eV on average, and was about as often too wide as too narrow.", "r²SCAN+U can choose the wrong magnetic order, or give one to a crystal that really has none."], "caution": "The crystal's structure or ground state is in some doubt; see the notes after the results.", "values": {"mean_charges_e": {"Ca": 1.59, "Co": 1.59, "Sc": 2.01, "O": -1.26}, "charges_of_unlike_sites_e": {"O1": -1.28, "O2": -1.27, "O3": -1.2, "O4": -1.26, "O5": -1.26, "O6": -1.3}, "mean_basin_volumes_Å3": {"Ca": 11.5, "Co": 6.7, "Sc": 8.8, "O": 13.8}}, "structure": {"cell": {"a": 8.919, "b": 9.093, "c": 6.329, "beta": 94.89}, "sites": [["Ca", "2a", 0, 0, 0], ["Ca", "4c", 0.1826, 0.544, 0.6267], ["Ca", "4c", 0.1895, 0.6835, 0.1394], ["Co", "4c", 0.25, 0.3626, 0.2457], ["Sc", "2a", 0, 0.362, 0], ["Sc", "2b", 0, 0.874, 0.5], ["O", "4c", 0.0646, 0.7667, 0.7968], ["O", "4c", 0.0711, 0.4726, 0.2812], ["O", "4c", 0.1334, 0.0262, 0.6765], ["O", "4c", 0.1393, 0.197, 0.1443], ["O", "4c", 0.2144, 0.8009, 0.4672], ["O", "4c", 0.2251, 0.4279, 0.9559]], "relaxed_in": "r²SCAN+U (U = 2.3 eV on Co)", "starting_structure": "a calculated one from the Materials Project"}, "ground_state": {"method": "r²SCAN+U", "program": "our DFT code", "energy_above_hull_meV_per_atom": 71, "magnetic_order": "antiferromagnetic", "kind_of_order_is_decided_in_this_method": false}, "notes_on_the_results": {"notes": ["The remaining notes are on the crystal's structure and ground state.", "The crystal's relaxation began in space group P2 with 42 atoms in the primitive cell, and ended within 0.03 Å of the higher symmetry of space group C2.", "The magnetic order is undecided, since the lowest states are too close to rank with confidence.", "The gap depends on the order: in r²SCAN+U and on the same k-points, another state, with a net moment of 1.0 μB per formula unit, has a gap that is 0.08 eV narrower."]}, "run_times": {"this_property": ["Our DFT code, r²SCAN+U single point with Bader charges (42 atoms, 72 k-points, spin-polarised): 2.2 min on 16 vCPUs (Intel Xeon)."]}}